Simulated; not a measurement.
{"formula": "CdScF5", "space_group": "C2/c", "property": "Bader charges", "method": {"name": "r²SCAN, with Bader's analysis of the density", "program": "our DFT code", "known_error": "In our tests on over 100 crystals, our DFT code's and VASP's mean charges of an element differed by 0.01 e in the median, and by about 0.3 e at most, in perchlorates, where our DFT code's match a calculation with all the electrons."}, "notes": ["A Bader charge is not an oxidation state: in a salt it's usually smaller, and in an alloy it also counts how the atoms share the space.", "Our own script averages the atoms' charges, and gives any maximum of the density on a bond between two like atoms of a non-metal or metalloid to those atoms.", "The remaining notes are on the crystal's structure and ground state.", "The gap of a halide in r²SCAN is typically 25 to 35% too narrow, by our tests."], "structure": {"cell": {"a": 9.083, "b": 6.592, "c": 7.808, "beta": 115.33}, "sites": [["Cd", "4e", 0, 0.4611, 0.25], ["Sc", "4a", 0, 0, 0], ["F", "4e", 0, 0.0892, 0.25], ["F", "8f", 0.0206, 0.3009, 0.9701], ["F", "8f", 0.2393, 0.0365, 0.6269]], "relaxed_in": "r²SCAN", "starting_structure": "a calculated one from the Alexandria database"}, "values": {"mean_charges_e": {"Cd": 1.56, "Sc": 2.26, "F": -0.76}, "mean_basin_volumes_Å3": {"Cd": 14.4, "Sc": 8.1, "F": 16.3}}, "ground_state": {"method": "r²SCAN", "program": "our DFT code", "energy_above_hull_meV_per_atom": 49, "magnetic_order": "none"}, "run_times": {"this_property": ["Our DFT code, r²SCAN single point with Bader charges (14 atoms, 192 k-points): 33 s on 4 vCPUs (Intel Xeon)."]}}